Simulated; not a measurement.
{"formula": "SrCaAu2P2", "space_group": "P-3m1", "property": "Mössbauer parameters", "of": {"nucleus": "197Au"}, "method": {"name": "r²SCAN", "program": "dft", "known_error": "Those of linear gold(I) were 11 to 38% too small, and those of square-planar gold(III) up to 1.9 mm/s off, most of all where the measured one is near zero."}, "notes": ["Spin–orbit coupling is left out, which can move the gradients at and beside Au. In our tests it moved some heavy elements' by next to nothing, and Bi's in Bi₂Se₃ by over half.", "The line was fitted to shifts from −1.47 to +2.45 mm/s, so one outside that range may be further off."], "structure": {"cell": {"a": 4.303, "c": 8.201}, "sites": [["Sr", "1a", 0, 0, 0], ["Ca", "1b", 0, 0, 0.5], ["Au", "2d", "1/3", "2/3", 0.265], ["P", "2d", "1/3", "2/3", 0.7414]], "relaxed_in": "r²SCAN", "starting_structure": "a calculated one from the Open Quantum Materials Database"}, "values": {"sites": {"Au": {"isomer_shift_mm_per_s": null, "quadrupole_splitting_mm_per_s": 5.7, "Vzz_1e21_V_per_m2": 53.7, "asymmetry": 0, "Vzz_axis": "along c"}}}, "ground_state": {"method": "r²SCAN", "program": "dft", "energy_above_hull_meV_per_atom": 0, "magnetic_order": "none"}, "notes_on_the_results": {"notes": ["The parameters are for atoms at rest. Velocities are for the γ ray of 77.3 keV. The splitting has the sign of eQVzz, for the ground level's tabulated quadrupole moment Q of +547 mb (Stone, IAEA, INDC(NDS)-0833, 2021).", "At Au the isomer shift comes out as +3.39 mm/s.", "By Löwdin's projections in the DFT code, Au's d orbitals hold 9.62 electrons, and dxy + dx²−y² − (dxz + dyz)/2 − dz² is −0.06, with z along the axis of Vzz. These counts move charge from anions to cations, so they compare only between sites with like neighbours, and to about 0.03 electron. A positive imbalance makes Vzz more positive, but uneven p orbitals, which aren't counted, often outweigh it.", "The isomer shift is against a source in Pt, from the density at the nucleus by a straight line that is fitted to the measured shifts of 12 sites. It misses those by nearly a fifth of their range, so the shift isn't given as a value."]}, "run_times": {"this_property": ["r²SCAN single point with electric field gradients (6 atoms, 3,630 k-points): 63 s on 4 vCPUs (Intel Xeon).", "r²SCAN single point with electric field gradients on a coarser k-mesh as a check (6 atoms, 1,800 k-points): 46 s on 4 vCPUs (Intel Xeon).", "r²SCAN single point (6 atoms, 882 k-points): 20 s on 4 vCPUs (AMD EPYC).", "Together these used 8.6 vCPU-minutes."]}}